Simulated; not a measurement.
{"material": "Fddd TiSi₂(010) on I4/mcm Ta₅Si₃(110)", "family": "joints between two conductors", "design": {"substrate": "Ta5Si3", "film": "TiSi2", "fit": 1}, "method": "One abrupt interface between two stoichiometric slabs in vacuum, at 0 K, with the film strained to the substrate. Indices are on the axes of each space group's standard setting. Each crystal was relaxed beforehand in r²SCAN+rVV10 in VASP. The learned potential PET-MAD ranked its faces and endings, and with D3 chose the arrangement, and but for magnetic metals and some other magnets set the film's thinning and inner displacements and each slab's far face, which DFT holds as they are. r²SCAN+rVV10 in our DFT code (PAW, 480 eV, dipole correction) relaxed up to 6 Å on each side of the interface, and the same atoms of each slab alone, for up to three pairs of endings. The values are those of the pair with the highest work of separation less the cost of its two cuts, which is the potential's less what the bare slabs gain in DFT.", "check_against_measurements": {"summary": "The works were compared with published values for 30 pairs. The 6 pairs of solid elements, whose values rest on estimated surface energies, were 0.27 J/m² off (root mean square), but the 24 of a metal on a carbide, nitride or boride, mostly measured as liquid drops and then raised by 28% (the median by which the solid metals' calculated surface energies exceed their liquids' measured surface tensions), were 1.3 J/m² too high on average, and their differences hardly beat predicting none (1.15 against 1.26 J/m²). The work functions of 41 faces, nearly all of elements, were 0.31 eV off, and 0.11 eV too low on average. Works between other compounds, and the distance, are unchecked. About a fifth of the library was added after this comparison: most of its magnets, ordered alloys and semimetals, every crystal of over 24 atoms, and those with Pr, Nd or a noble gas.", "properties": {"work of separation": {"bar": "missed, with an error in a change of 1.18 J/m², against a bar of 0.45 and 1.44 for predicting no change", "least_change_taken_as_resolved": "1.45 J/m²"}, "contact potential": {"bar": "missed, with an error in a change of 0.41 eV, against a bar of 0.30 and 0.82 for predicting no change", "least_change_taken_as_resolved": "0.45 eV"}}}, "warnings": ["Nothing tests how far the two crystals would react in time, or whether this interface could be grown. Other faces, endings or oxygen contents can give very different values."], "caution": "Some of these results are doubtful; see the notes after them.", "substrate": {"formula": "Ta5Si3", "space_group": "I4/mcm", "lattice_lengths_A": [9.935, 9.935, 5.081], "face": "(110)", "cells_in_the_ending": 1, "outer_planes_before_relaxing": "Ta₂Si, Ta₂ at 1.1 Å, Ta₂Si₂ at 2.5 Å", "on_the_relaxed_bare_face": "each element's outermost atom lies at a depth of 0.0 Å for Si and 0.1 Å for Ta", "bare_work_function_eV": 4.1}, "film": {"formula": "TiSi2", "space_group": "Fddd", "lattice_lengths_A": [4.777, 8.226, 8.508], "face": "(010)", "cells_in_the_ending": 1, "outer_planes_before_relaxing": "Si, Ti at 0.7 Å, Si at 1.4 Å, Si at 2.1 Å", "on_the_relaxed_bare_face": "each element's outermost atom lies at a depth of 0.0 Å for Si and 0.6 Å for Ti", "note": "The lattice lengths are the unstrained crystal's, and the bare levels the strained film's.", "bare_work_function_eV": 4.6}, "fit": "5 cells of TiSi₂(010) on 3 of Ta₅Si₃(110), with [10-1] along [001], in 107.1 Å² and 186 atoms; the film is strained by +4.6% and +0.7% in the plane and −0.5% along its normal", "values": {"work_of_separation_J_per_m2": 3.85, "shortest_distance_across_A": 2.32, "contact_potential_eV": 0.5}, "standard_errors": {"work_of_separation_J_per_m2": 0.01, "contact_potential_eV": 0.06, "shortest_distance_across_A": 0.07}, "definitions": {"work_of_separation_J_per_m2": "The energy to part the interface into two relaxed slabs, with the film still strained.", "shortest_distance_across_A": "The shortest distance between an atom of the substrate and one of the film.", "contact_potential_eV": "The film's work function less the substrate's, on the bare faces that join.", "standard_errors": "Rough allowances for tied endings, a field in a slab, charge in r²SCAN's bands or a semimetal's gap on the k-mesh. They aren't statistical, and leave out the method's own error."}, "search": ["the learned potential PET-MAD, with D3's dispersion, relaxed 30 placings of 3 pairs of endings, and has a work of separation of 4.21 J/m² for this one", "Ta₅Si₃ ends, before relaxing and in one cell of its face, in Ta₂Si, Ta₂ at 1.1 Å, Ta₂Si₂ at 2.5 Å", "TiSi₂ ends, before relaxing and in one cell of its face, in Si, Ti at 0.7 Å, Si at 1.4 Å, Si at 2.1 Å"], "other_endings": ["in the same DFT with Ta₅Si₃ ending in Ta₂, Ta₂Si at 1.0 Å, Si₂ at 2.1 Å, which ranks 0.04 J/m² behind: contact potential +0.37 eV and work of separation 3.82 J/m², with a bare work function of 4.23 eV for Ta₅Si₃ and Si–Ta nearest across (its joined cell's furthest atom, of Ta, moved 1.69 Å; less sure, for a rearranged joined cell)", "in the same DFT with Ta₅Si₃ ending in Si₂, Ta₂Si at 1.1 Å, Ta₂ at 2.1 Å, which ranks 1.07 J/m² behind: contact potential −0.35 eV and work of separation 2.78 J/m², with a bare work function of 4.95 eV for Ta₅Si₃ and Si–Si nearest across (its joined cell's furthest atom, of Si, moved 2.28 Å; less sure, for a rearranged joined cell)", "another pair of endings ties with the first, in this ranking or in the potential's alone, so its values could have come first"], "bonding": "shortest distance across 2.32 Å (Si–Si, the film's atom first); contacts within 1.17 times their covalent radii and 0.7 Å of both atoms' shortest: Si–Si 2.8 per nm² at 2.32–2.43 Å, Si–Ta 19.6 per nm² at 2.53–3.28 Å, Ti–Si 2.8 per nm² at 2.54–2.66 Å, Ti–Ta 8.4 per nm² at 2.75–3.25 Å", "structure": {"cell_A": [[5.081, 0.0, 0.0], [-2.54, 21.075, 0.0], [0.0, 0.0, 40.32]], "symbols": "Si Si Ta Ta Si Ta Ta Ta Ta Si Si Ta Ta Si Ta Ta Si Si Ta Ta Si Ta Ta Ta Ta Si Si Ta Ta Si Ta Ta Si Si Ta Ta Si Ta Ta Ta Ta Si Si Ta Ta Si Ta Ta Si Si Ta Ta Si Ta Ta Ta Ta Si Si Ta Ta Si Ta Ta Si Si Ta Ta Si Ta Ta Ta Ta Si Si Ta Ta Si Ta Ta Si Si Ta Ta Si Ta Ta Ta Ta Si Si Ta Ta Si Ta Ta Si Ti Si Si Ti Si Si Ti Si Si Ti Si Si Ti Si Si Ti Si Si Ti Si Si Ti Si Si Ti Si Si Ti Si Si Ti Si Si Ti Si Si Ti Si Si Ti Si Si Ti Si Si Ti Si Si Ti Si Si Ti Si Si Ti Si Si Ti Si Si Ti Si Si Ti Si Si Ti Si Si Ti Si Si Ti Si Si Ti Si Si Ti Si Si Ti Si Si Ti Si Si Ti Si", "substrate_atoms": 96, "positions_from_the_learned_potential_A": [[1.27, 14.05, 7.4], [-1.27, 14.05, 7.4], [0.01, 19.01, 8.44], [0.01, 16.12, 8.44], [2.54, 17.56, 8.46], [2.54, 15.08, 9.49], [2.55, 20.04, 9.49], [1.27, 17.56, 10.89], [-1.27, 17.56, 10.89], [-0.0, 19.88, 10.9], [-0.0, 15.24, 10.89], [2.54, 20.06, 12.33], [2.54, 15.07, 12.33], [2.54, 17.56, 13.21], [-0.0, 16.12, 13.39], [0.0, 19.0, 13.39], [-1.27, 14.05, 14.4], [1.27, 14.05, 14.4], [2.54, 19.0, 15.4], [2.52, 16.13, 15.4], [-0.01, 17.56, 15.59], [-0.03, 15.07, 16.47], [0.01, 20.05, 16.49], [-1.32, 17.55, 17.88], [1.22, 17.58, 17.93], [2.52, 19.88, 17.86], [2.47, 15.25, 17.86], [0.18, 20.12, 19.39], [-0.2, 14.96, 19.36], [-0.18, 17.48, 20.23], [2.38, 16.05, 20.34], [2.7, 19.05, 20.29], [-1.27, 21.07, 7.4], [3.81, 0.0, 7.4], [0.01, 4.96, 8.44], [0.01, 2.07, 8.44], [2.54, 3.51, 8.46], [2.54, 1.03, 9.49], [2.55, 5.99, 9.49], [1.27, 3.51, 10.89], [3.81, 3.51, 10.89], [-0.0, 5.83, 10.9], [-0.0, 1.19, 10.89], [2.54, 6.01, 12.33], [2.54, 1.02, 12.33], [2.54, 3.51, 13.21], [-0.0, 2.07, 13.39], [0.0, 4.95, 13.39], [3.81, 0.0, 14.4], [1.27, 0.0, 14.4], [2.57, 4.96, 15.43], [2.57, 2.08, 15.41], [0.05, 3.52, 15.59], [0.04, 1.03, 16.48], [0.03, 6.02, 16.5], [3.9, 3.52, 17.92], [1.36, 3.52, 17.89], [2.6, 5.83, 17.96], [2.59, 1.19, 17.88], [0.1, 6.09, 19.4], [0.13, 0.95, 19.36], [0.11, 3.45, 20.19], [2.76, 2.07, 20.31], [2.68, 4.9, 20.43], [3.81, 7.02, 7.4], [1.27, 7.03, 7.4], [2.55, 11.99, 8.44], [2.55, 9.09, 8.44], [0.0, 10.54, 8.46], [0.0, 8.05, 9.49], [0.01, 13.02, 9.49], [-1.27, 10.54, 10.89], [1.27, 10.54, 10.89], [2.54, 12.86, 10.9], [2.54, 8.22, 10.89], [0.0, 13.04, 12.33], [-0.0, 8.04, 12.33], [-0.0, 10.54, 13.21], [2.54, 9.1, 13.39], [2.54, 11.98, 13.39], [1.27, 7.03, 14.4], [3.81, 7.03, 14.4], [-0.02, 11.97, 15.39], [-0.01, 9.09, 15.42], [2.5, 10.53, 15.57], [2.54, 8.03, 16.5], [2.51, 13.03, 16.47], [1.21, 10.54, 17.85], [3.76, 10.52, 17.87], [-0.05, 12.84, 17.86], [-0.03, 8.23, 17.95], [2.38, 13.11, 19.33], [2.57, 7.99, 19.42], [2.46, 10.63, 20.08], [0.04, 9.2, 20.41], [-0.28, 12.01, 20.3], [2.22, 11.83, 32.92], [2.83, 9.37, 32.29], [0.26, 9.48, 31.55], [-1.03, 11.49, 31.18], [1.5, 11.5, 30.38], [2.8, 9.41, 29.57], [0.24, 9.4, 29.06], [-1.03, 11.51, 28.32], [1.51, 11.5, 27.65], [2.78, 9.4, 26.99], [0.25, 9.39, 26.28], [-0.98, 11.52, 25.56], [1.56, 11.5, 25.04], [2.82, 9.4, 24.24], [3.04, 13.5, 23.58], [-0.85, 11.44, 22.89], [1.69, 11.49, 22.32], [2.41, 9.04, 21.75], [-0.32, 16.05, 32.92], [0.29, 13.58, 32.29], [2.8, 13.69, 31.55], [1.51, 15.71, 31.18], [-1.04, 15.72, 30.38], [0.26, 13.62, 29.57], [2.78, 13.61, 29.06], [1.51, 15.72, 28.32], [-1.03, 15.72, 27.65], [0.24, 13.61, 26.99], [2.81, 13.61, 26.31], [1.55, 15.73, 25.57], [-0.96, 15.68, 25.03], [0.47, 13.64, 24.13], [0.08, 17.92, 23.8], [2.03, 15.62, 23.03], [-0.53, 15.77, 22.23], [1.1, 13.93, 21.44], [2.22, 20.26, 32.92], [2.83, 17.8, 32.29], [0.26, 17.91, 31.55], [-1.03, 19.92, 31.18], [1.5, 19.93, 30.38], [2.8, 17.84, 29.57], [0.24, 17.83, 29.06], [-1.03, 19.94, 28.32], [1.51, 19.93, 27.65], [2.78, 17.83, 26.99], [0.25, 17.83, 26.34], [-1.08, 19.96, 25.66], [1.43, 20.01, 25.08], [2.71, 17.85, 24.36], [0.03, 1.04, 23.66], [-1.28, 19.81, 23.21], [1.28, 20.26, 22.28], [1.45, 17.7, 22.04], [2.22, 3.4, 32.92], [2.83, 0.94, 32.29], [0.26, 1.05, 31.55], [4.05, 3.06, 31.18], [1.5, 3.07, 30.38], [2.8, 0.98, 29.57], [0.24, 0.97, 29.06], [4.05, 3.08, 28.32], [1.51, 3.07, 27.65], [2.78, 0.97, 26.99], [0.21, 0.99, 26.35], [4.01, 3.04, 25.55], [1.48, 3.08, 25.12], [2.59, 0.94, 24.17], [2.72, 5.13, 23.3], [3.84, 3.01, 22.74], [1.33, 2.99, 22.47], [1.39, 0.2, 21.46], [-0.32, 7.62, 32.92], [0.29, 5.15, 32.29], [2.8, 5.26, 31.55], [1.51, 7.28, 31.18], [4.04, 7.29, 30.38], [0.26, 5.19, 29.57], [2.78, 5.18, 29.06], [1.51, 7.29, 28.32], [4.05, 7.29, 27.65], [0.24, 5.18, 26.99], [2.79, 5.16, 26.29], [1.51, 7.27, 25.62], [4.05, 7.28, 25.02], [0.17, 5.14, 24.26], [0.26, 9.31, 23.27], [1.47, 7.2, 23.17], [3.98, 7.19, 22.26], [0.39, 5.25, 21.75]], "relaxed_positions_A": [[1.27, 14.05, 7.4], [-1.27, 14.05, 7.4], [0.01, 19.01, 8.44], [0.01, 16.12, 8.44], [2.54, 17.56, 8.46], [2.54, 15.08, 9.49], [2.55, 20.04, 9.49], [1.27, 17.56, 10.89], [-1.27, 17.56, 10.89], [-0.0, 19.88, 10.9], [-0.0, 15.24, 10.89], [2.54, 20.06, 12.33], [2.54, 15.07, 12.33], [2.54, 17.56, 13.21], [0.0, 16.12, 13.39], [0.0, 19.0, 13.39], [-1.27, 14.05, 14.4], [1.27, 14.05, 14.4], [2.55, 19.01, 15.41], [2.52, 16.12, 15.4], [0.01, 17.57, 15.58], [-0.03, 15.07, 16.48], [0.01, 20.05, 16.51], [-1.3, 17.54, 17.87], [1.23, 17.57, 17.92], [2.55, 19.88, 17.9], [2.48, 15.25, 17.88], [0.2, 20.1, 19.4], [-0.18, 14.95, 19.37], [-0.18, 17.46, 20.21], [2.43, 16.05, 20.38], [2.74, 19.03, 20.35], [-1.27, 21.07, 7.4], [3.81, 0.0, 7.4], [0.01, 4.96, 8.44], [0.01, 2.07, 8.44], [2.54, 3.51, 8.46], [2.54, 1.03, 9.49], [2.55, 5.99, 9.49], [1.27, 3.51, 10.89], [3.81, 3.51, 10.89], [-0.0, 5.83, 10.9], [-0.0, 1.19, 10.89], [2.54, 6.01, 12.33], [2.54, 1.02, 12.33], [2.54, 3.51, 13.21], [0.0, 2.07, 13.39], [0.0, 4.95, 13.39], [3.81, 0.0, 14.4], [1.27, 0.0, 14.4], [2.57, 4.96, 15.43], [2.57, 2.07, 15.42], [0.05, 3.52, 15.59], [0.04, 1.02, 16.5], [0.03, 6.02, 16.5], [3.9, 3.52, 17.92], [1.36, 3.53, 17.89], [2.62, 5.84, 17.97], [2.59, 1.19, 17.92], [0.1, 6.09, 19.41], [0.11, 0.96, 19.39], [0.13, 3.46, 20.19], [2.76, 2.11, 20.36], [2.64, 4.91, 20.44], [3.81, 7.02, 7.4], [1.27, 7.03, 7.4], [2.55, 11.99, 8.44], [2.55, 9.09, 8.44], [0.0, 10.54, 8.46], [0.0, 8.05, 9.49], [0.01, 13.02, 9.49], [-1.27, 10.54, 10.89], [1.27, 10.54, 10.89], [2.54, 12.86, 10.9], [2.54, 8.22, 10.89], [0.0, 13.04, 12.33], [-0.0, 8.04, 12.33], [0.0, 10.54, 13.21], [2.54, 9.1, 13.39], [2.54, 11.98, 13.39], [1.27, 7.03, 14.4], [3.81, 7.03, 14.4], [-0.02, 11.98, 15.4], [-0.01, 9.09, 15.42], [2.51, 10.53, 15.56], [2.54, 8.03, 16.5], [2.51, 13.03, 16.48], [1.22, 10.53, 17.86], [3.76, 10.52, 17.86], [-0.04, 12.84, 17.88], [-0.04, 8.23, 17.96], [2.42, 13.09, 19.35], [2.56, 8.0, 19.42], [2.47, 10.63, 20.09], [0.06, 9.19, 20.42], [-0.25, 11.98, 20.34], [2.21, 11.83, 33.04], [2.81, 9.37, 32.4], [0.24, 9.48, 31.66], [-1.05, 11.49, 31.29], [1.48, 11.5, 30.49], [2.78, 9.41, 29.68], [0.22, 9.4, 29.17], [-1.05, 11.51, 28.44], [1.49, 11.51, 27.76], [2.77, 9.4, 27.11], [0.23, 9.41, 26.38], [-1.02, 11.52, 25.64], [1.55, 11.51, 25.09], [2.82, 9.41, 24.3], [3.03, 13.5, 23.69], [-0.84, 11.49, 22.95], [1.71, 11.48, 22.37], [2.43, 9.04, 21.78], [-0.33, 16.05, 33.04], [0.27, 13.58, 32.4], [2.78, 13.7, 31.66], [1.49, 15.71, 31.29], [-1.06, 15.72, 30.49], [0.24, 13.62, 29.68], [2.76, 13.61, 29.17], [1.49, 15.72, 28.44], [-1.05, 15.72, 27.76], [0.22, 13.61, 27.11], [2.78, 13.62, 26.41], [1.53, 15.73, 25.65], [-0.96, 15.71, 25.1], [0.46, 13.66, 24.19], [0.07, 17.98, 23.84], [2.06, 15.61, 23.04], [-0.5, 15.79, 22.27], [1.12, 13.93, 21.46], [2.21, 20.26, 33.04], [2.81, 17.8, 32.4], [0.24, 17.91, 31.66], [-1.05, 19.92, 31.29], [1.48, 19.93, 30.49], [2.78, 17.84, 29.68], [0.22, 17.83, 29.17], [-1.05, 19.94, 28.44], [1.49, 19.94, 27.76], [2.77, 17.83, 27.11], [0.23, 17.84, 26.41], [-1.11, 19.96, 25.73], [1.4, 20.01, 25.15], [2.7, 17.85, 24.43], [-0.0, 1.07, 23.75], [-1.32, 19.85, 23.26], [1.28, 20.26, 22.33], [1.4, 17.69, 22.04], [2.21, 3.4, 33.04], [2.81, 0.94, 32.4], [0.24, 1.05, 31.66], [4.03, 3.06, 31.29], [1.48, 3.07, 30.49], [2.78, 0.98, 29.68], [0.22, 0.97, 29.17], [4.03, 3.08, 28.44], [1.49, 3.08, 27.76], [2.77, 0.97, 27.11], [0.19, 0.99, 26.45], [4.01, 3.06, 25.65], [1.46, 3.09, 25.16], [2.56, 0.95, 24.25], [2.68, 5.12, 23.37], [3.8, 2.99, 22.83], [1.28, 3.0, 22.51], [1.43, 0.17, 21.46], [-0.33, 7.62, 33.04], [0.27, 5.15, 32.4], [2.78, 5.27, 31.66], [1.49, 7.28, 31.29], [4.02, 7.29, 30.49], [0.24, 5.19, 29.68], [2.76, 5.18, 29.17], [1.49, 7.29, 28.44], [4.03, 7.29, 27.76], [0.22, 5.18, 27.11], [2.76, 5.17, 26.37], [1.48, 7.29, 25.67], [4.03, 7.29, 25.09], [0.14, 5.13, 24.33], [0.26, 9.34, 23.33], [1.45, 7.21, 23.19], [3.98, 7.2, 22.32], [0.35, 5.26, 21.79]], "largest_force_eV_per_A": 0.028}, "notes_on_the_results": {"warnings": ["The joined cell has rearranged, moving an atom of Si in TiSi₂ by 1.6 Å, and another search could end elsewhere."]}, "run_times": ["structure search with the learned potential PET-MAD and D3 (186 atoms): 390 s on 16 vCPUs (AMD EPYC).", "r²SCAN+rVV10 relaxation of a slab in our DFT code, 7 runs (90 to 186 atoms): 106 to 922 s each on 16 vCPUs (AMD EPYC, Intel Xeon).", "r²SCAN+rVV10 single point of a slab in our DFT code, 7 runs (90 to 186 atoms): 49 to 341 s each on 16 vCPUs (AMD EPYC, Intel Xeon)."]}